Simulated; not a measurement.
{"formula": "Y5Ge3O", "space_group": "P6_3/mcm", "property": "surface energy and work function", "of": {"face": "(1 1 -2 2)", "termination": "Y2Ge, with 2 Ge at 0.44 Å beneath it as cut"}, "method": {"name": "r²SCAN on a slab", "program": "dft", "known_error": "In our r²SCAN tests, work functions were 0.2 eV too low on average and up to 0.7 (37 faces of 16 crystals), and five elements' mean surface energies within 21% of measurement; compounds' are untested."}, "notes": ["The surface stress is rough: in our test on one face of a metal, it went from 0.8 to 1.9 N/m with the mesh and the thickness.", "The cut breaks 20.8 Y–Y (3.14 to 3.70 Å), 19.5 Y–Ge (2.92 to 3.44 Å) and 3.9 Y–O (2.50 Å) bonds per nm², for the two new faces together.", "The slab is bare and stoichiometric. A learned potential (PET-OMat) chose its cut and starting positions, from which r²SCAN relaxed it. A reconstruction may have been missed, and no other thickness was tried."], "values": {"surface_energy_J_per_m2": 1.14, "work_function_eV": 3.15, "tensile_surface_stress_averaged_over_directions_N_per_m": 1.1, "outer_atoms_move_out_from_slab_middle_A": {"Y": -0.44, "Ge": -0.3}}, "structure": {"cell": {"a": 8.433, "c": 6.286}, "sites": [["Y", "4d", "1/3", "2/3", 0], ["Y", "6g", 0.2306, 0, 0.25], ["Ge", "6g", 0.6024, 0, 0.25], ["O", "2b", 0, 0, 0]], "relaxed_in": "r²SCAN", "starting_structure": "a guess, made by putting other elements into another crystal's structure, and relaxing or resizing it with learned potentials", "slab": {"atoms": 90, "thickness_A": 12.6, "surface_cell": {"a": 10.52, "b": 14.61, "gamma": 90.0}}}, "ground_state": {"method": "r²SCAN", "program": "dft", "energy_above_hull_meV_per_atom": 7, "magnetic_order": "none"}, "run_times": {"this_property": ["The learned potential PET-OMat, first guess at the structure, which DFT may not use (18 atoms): 10 s on 4 vCPUs (AMD EPYC).", "The learned potential PET-OMat, screening and relaxations of candidate slabs, 3 runs (at most 112 atoms): from 53 s (1 face) to 4.2 min (12 faces) on 16 vCPUs (AMD EPYC), summing to 6.2 min.", "r²SCAN relaxation in a fixed cell, 4 runs (cell with vacuum): from 32 s (36 atoms, 30 k-points, 4 steps) to 3.9 min (72 atoms, 15 k-points, 7 steps) on 16 vCPUs (AMD EPYC), summing to 7.9 min.", "r²SCAN single point, 8 runs: from 15 s (18 atoms, 539 k-points) to 4.4 min (90 atoms, 24 k-points, cell with vacuum) on 16 vCPUs (AMD EPYC), summing to 12 min.", "Together these used 7.0 vCPU-hours.", "These runs were for 4 cuts of its faces together."]}}